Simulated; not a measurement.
{"formula": "Ni3As2Se2", "space_group": "C2/m", "property": "optical response and colour of a metal", "method": {"name": "r²SCAN", "program": "dft", "known_error": "In our tests on 21 metals, its reflectance near 633 nm missed the measured one by 4 percentage points in the median, but by 19 to 28 in copper, TiN and AuAl₂, and in an earlier test by 38 in VN."}, "notes": ["The spectrum is that of independent particles, without local fields or spin–orbit coupling. The free electrons' damping isn't calculated, but taken as 0.1 eV. The transitions between bands are smeared by 0.1 eV, and their lifetimes, which would smooth peaks and dips, are left out.", "A reflectance is a flat surface's at normal incidence, and the colour is that of its mirror reflection in daylight. They and ε are means over polarisations. The film is free-standing and has that mean ε, and the sunlight is AM1.5G. The sphere is far smaller than the wavelength, and a value for a range is a mean over photon energy.", "The lowest plasmon is taken as the first energy at which ε₁ rises through zero with an ε₂ under 2, or under 5 if that zero is sharp. The strongest peak of energy loss can lie far higher. Over 8 eV ε₁ often grazes zero, so the plasmon can be many eV wide, and another zero could have counted. Its energy hasn't been tested against measurement."], "structure": {"cell": {"a": 11.514, "b": 3.615, "c": 6.191, "beta": 120.53}, "sites": [["Ni", "2a", 0, 0, 0], ["Ni", "4i", 0.263, 0, 0.2785], ["As", "4i", 0.358, 0, 0.0138], ["Se", "4i", 0.1156, 0, 0.4538]], "relaxed_in": "r²SCAN", "starting_structure": "a calculated one from the Alexandria database"}, "values": {"unscreened_plasma_energy_of_free_electrons_eV": 4.29, "least_unscreened_plasma_energy_over_polarisations_eV": 3.26, "polarisation_of_plasmon_and_onset": "in the direction in which the crystal conducts best", "lowest_plasmon_eV": 20.53, "interband_onset_eV": null, "reflectance_percent": {"450 nm": 52, "550 nm": 60, "633 nm": 62, "650 nm": 63}, "permittivity_at_633_nm": {"ε1": -7.3, "ε2": 20}, "interband_ε2": {"0.5 eV": 64, "0.75 eV": 55, "1 eV": 50, "1.25 eV": 39, "1.5 eV": 31, "2 eV": 19, "3 eV": 13, "5 eV": 5.9}, "plasmonic_quality_−ε1/ε2_at_633_nm": 0.37, "colour_CIELAB": {"L*": 81, "a*": 0, "b*": 6, "C*": 6}, "sunlight_absorbed_by_an_opaque_piece_percent": 36, "daylight_through_a_10_nm_film_percent": 24, "width_of_hyperbolic_range_eV": 0.0, "absorption_of_a_small_sphere_in_water_um2_per_um3": {"400 to 700 nm": 17, "700 to 1350 nm": 4.0}, "mean_interband_ε2_from_800_to_2500_nm": 47}, "ground_state": {"method": "r²SCAN", "program": "dft", "energy_above_hull_meV_per_atom": 47, "magnetic_order": "none"}, "notes_on_the_results": {"notes": ["The free electrons' plasma energy is 4.29 eV (4.9 at 24° from a, 4.5 along b and 3.3 at 54° from c). The plasmon is given for light polarised in the direction in which the crystal conducts best. That polarisation's ε₁ first rises through zero at 7.16 eV, but with an ε₂ of 3.7 that is too damped to count as a plasmon. With such a loss a zero counts only if its width is under a fifth of its energy, and this one's width is 5.23 eV. The lowest zero that is sharp, or has little loss, is the plasmon at 20.53 eV.", "For light polarised in the direction in which the crystal conducts best, the ε₂ of the transitions between bands is already over 1 at 0.3 eV, the lowest energy that is looked at, so no onset is given. A clear window, in which it stays under 1 just above the plasmon, is looked for only where the plasmon lies under 5 eV.", "At 633 nm, depending on the polarisation, the reflectance runs from 60 to 64%, a contrast of 3 points by the unrounded values.", "The absorption of a small sphere of it in water has no strong, clear peak between 0.5 and 5 eV, but rises to 87 μm² per μm³ by 5 eV. The sphere's plasmon needs ε₁ near −3.5 and a small ε₂.", "From 6.37 eV to 7.21 eV, ε₁ is negative for one polarisation and positive for another, and that is the widest of several such stretches. But to count as hyperbolic it has to be larger in size than ε₂ in both, and no such range is 0.05 eV wide. Within that stretch it comes nearest at 6.88 eV, where ε is −0.55 + 3.1i perpendicular to the bc plane and 0.71 + 4.6i along b."]}, "run_times": {"this_property": ["r²SCAN single point with independent-particle optics (7 atoms, 560 k-points, 108 bands, k·p interpolation between the k-points): 2.1 min on 4 vCPUs (AMD EPYC)."]}}